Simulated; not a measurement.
{"subject": "Diffusion of one P adatom on Ru(0001)", "series": ["Adatoms on Ru(0001), in which the adatom changes", "P adatoms on metals' close-packed faces, in which the substrate's metal changes"], "substrate": "The cell has Ru₆₄ and one adatom, in 10.79 × 10.79 Å at 60°, and is 21.9 Å high. It was cut from the hcp crystal (a = 2.697 Å in r²SCAN+rVV10, and r²SCAN+rVV10's c/a of 1.577), with close-packed rows along x, and its lowest 32 atoms are held. The clean slab was relaxed in each semilocal method, also from one random shake, which found nothing lower by over 0.02 eV. No other reconstruction was tried, whatever the real face does.", "method": {"r²SCAN+rVV10": "Plane-wave PAW in the DFT code, with a cutoff of 450 eV (the middle of a smooth one), 3 × 3 k-points centred on Γ, Gaussian smearing of 0.15 eV extrapolated to zero, and a dipole correction. Sites and saddles were run without spin, unless a test of each found a lower magnetic state. Each site and saddle is converged to 0.03 eV/Å on DFT's own forces, and each saddle's DFT curvature along its path is negative or nearly zero, unless a doubt says otherwise. Forces had an SCF tolerance of 1e-6 eV an atom, which is looser than the default. Each energy had the default, and the program's search for lower electronic states.", "PBEsol": "Converged in the same way at its own lattice constant (-0.2%), with a cutoff of 420 eV. Its points began at r²SCAN+rVV10's, and it had no search of its own for other sites or paths.", "RPBE": "Converged in the same way at its own lattice constant (+1.4%), with a cutoff of 420 eV. Its points began at r²SCAN+rVV10's, and it had no search of its own for other sites or paths.", "search": "The learned potential PET-MAD-S v1.6.0 and then PET-OMAD-S v1.0.0, corrected to this case's 11 r²SCAN+rVV10 points, proposed the structures. From 6 unlike places it found 2 sites and traced 2 paths between sites. Exchange with the surface's atoms isn't covered. Every energy here is DFT's, but which sites a saddle joins, and the stability of each point in other directions, rest on that corrected potential.", "left_out": "The energies have no zero-point or thermal part, and no spin–orbit coupling. The cell is neutral, and the surface has no defects but those named."}, "known_errors": ["Against 87 measured barriers on flat faces, mostly of metals, r²SCAN+rVV10's median error is 26% (0.08 eV), more often too high than too low, which misses our mark of 20%. Between cases that share an adatom or a substrate and differ by over 0.1 eV, it has the right order in 169 of 186 pairs, with a mean error of 47% of the mean difference. The measurements have errors too, and those of different laboratories sometimes differ severalfold. On the 67 that all three have, the median errors are 25% in r²SCAN+rVV10, 26% in PBEsol and 19% in RPBE.", "Against 26 measured adsorption energies of metal atoms, nearly all on metals, r²SCAN+rVV10's median error is 26% (0.53 eV; always guessing the measured median gives 15%), and it binds too strongly in 21. That misses our mark of 10%.", "A harder search from other starts, begun on another potential, was made for 24 random cases of this sort. It changed none of 31 barriers by over 0.03 eV, and 2 more had a value in only one of the searches. Rearranged structures are only met by chance, and it met one over 0.1 eV below the usual search's lowest in 1 of those cases. In one its lowest site was 1.6 eV (20%) higher.", "In 15 random cases on flat metals, two more layers with a finer k-mesh and more vacuum changed barriers by a mean of 0.01 eV (2% of their mean size) and at most 0.03 eV, and adsorption energies by a mean of 0.04 eV (1% or less of their mean size) and at most 0.14 eV. In 1 case the larger cell gave no barrier. In one more the two cells' lowest sites were unlike structures, 2.8 eV apart.", "In 11 random cases on flat metals, a wider cell changed barriers by a mean of 0.01 eV (3% of their mean size) and at most 0.07 eV, and adsorption energies by a mean of 0.04 eV (1% of their mean size) and at most 0.11 eV. In one more the two cells' lowest sites were unlike structures, 1.1 eV apart."], "meanings": "An adsorption energy is from the clean slab and the free atom, and is negative where the atom binds. A barrier for hopping is the highest saddle on the lowest route that was found from the adatom's lowest site to a copy of it, less that site's energy. A structure counts as rearranged, and not as a site, if an atom of the slab has left its place, or if the adatom lies over 2 Å below where it would touch the slab from above (by covalent radii).", "energies_eV": {"barrier for hopping, in the easiest direction": {"r²SCAN+rVV10": 0.492, "PBEsol": 0.464, "RPBE": 0.444}, "adsorption energy": {"r²SCAN+rVV10": -5.797, "PBEsol": -6.065, "RPBE": -5.151}}, "agreement_between_methods": ["The barrier for hopping spans 0.048 eV among these 3 methods, or 10% of their mean size.", "The adsorption energy spans 0.914 eV among these 3 methods, or 16% of their mean size.", "They agree on the sign of each energy that more than one of them gives."], "rates_per_second": {"about": "At 25, 100, 250 and 400 °C, for crossing one copy of that saddle from the site that its barrier counts from, by transition-state theory with no tunnelling or recrossing. Every method takes r²SCAN+rVV10's prefactors, which treat the adatom alone, on a held slab, as a quantum harmonic oscillator. The prefactors haven't been checked against measurements, and an error of 0.1 eV in a barrier changes a rate 49-fold at 25 °C and 5.6-fold at 400 °C.", "hopping, in the easiest direction": {"prefactor": "6.5e12, 6.4e12, 6.3e12, 6.3e12 (from vibrations of 7.3, 7.3 and 10.4 THz at the site, and 8.2 and 10.8 THz across the saddle)", "r²SCAN+rVV10": "3.1e4, 1.4e6, 1.2e8, 1.3e9", "PBEsol": "9.3e4, 3.5e6, 2.1e8, 2.1e9", "RPBE": "2.0e5, 6.4e6, 3.3e8, 3.0e9", "fastest_over_slowest": "6.5, 4.4, 2.9, 2.3"}}, "routes_in_r²SCAN+rVV10": {"barrier for hopping, in the easiest direction": "Routes of this height span the whole plane. On the corrected potential one of them has 2 moves, of 1.6 and 1.6 Å, and advances by (2.7, 0.0) Å."}, "sites_and_saddles_in_r²SCAN+rVV10": {"lowest site": {"place": "an hcp hollow (above an atom of the second layer)", "nearest_neighbours_A": "3 Ru at 2.28", "height_over_the_clean_slab's_outermost_atom_A": 1.61, "most_displaced_atom_of_the_slab": "Ru, by 0.15 Å", "adatom's_Bader_charge_e": -0.17, "adatom's_Hirshfeld_moment_muB": 0.0, "change_in_the_work_function_eV": 0.04, "atoms_around_the_adatom_A": "P 0.00 0.00 0.00; Ru -1.46 -0.84 -1.54; Ru 1.46 -0.84 -1.54; Ru 0.00 1.69 -1.54; Ru -2.73 1.57 -1.61; Ru 0.00 -3.15 -1.61; Ru 2.73 1.57 -1.61; Ru 0.00 0.00 -3.68"}, "saddle of the hop": {"energy_over_the_lowest_site_eV": 0.492, "place": "a bridge", "nearest_neighbours_A": "2 Ru at 2.24", "height_over_the_clean_slab's_outermost_atom_A": 1.75, "most_displaced_atom_of_the_slab": "Ru, by 0.13 Å", "adatom's_Bader_charge_e": -0.17, "adatom's_Hirshfeld_moment_muB": 0.0, "change_in_the_work_function_eV": 0.06, "adatom's_rough_share_of_the_motion_along_the_path": 0.92, "atoms_around_the_adatom_A": "P 0.00 0.00 0.00; Ru -0.80 1.22 -1.70; Ru 0.66 -1.30 -1.70; Ru 1.89 1.09 -1.70; Ru -2.14 -1.24 -1.71; Ru -0.78 -0.45 -3.82; Ru 0.57 3.46 -1.76; Ru 3.29 -1.24 -1.76; Ru -3.50 1.11 -1.76; Ru -0.79 -3.59 -1.76"}, "other site 1": {"energy_over_the_lowest_site_eV": 0.31, "place": "an fcc hollow (above no atom of the second layer)", "nearest_neighbours_A": "3 Ru at 2.31", "height_over_the_clean_slab's_outermost_atom_A": 1.77, "most_displaced_atom_of_the_slab": "Ru, by 0.08 Å", "adatom's_Bader_charge_e": -0.16, "adatom's_Hirshfeld_moment_muB": 0.0, "change_in_the_work_function_eV": 0.1, "atoms_around_the_adatom_A": "P 0.00 0.00 0.00; Ru 0.00 -1.57 -1.70; Ru -1.36 0.78 -1.70; Ru 1.36 0.78 -1.70; Ru 2.72 -1.57 -1.77; Ru -2.72 -1.57 -1.77; Ru 0.00 3.14 -1.77; Ru -1.35 -0.78 -3.83; Ru 1.34 -0.78 -3.83; Ru 0.00 1.55 -3.83"}}, "clean_surface": {"work_function_eV": {"r²SCAN+rVV10": 5.15, "PBEsol": 5.18, "RPBE": 4.85}, "top_layer's_d_band_centre_from_the_Fermi_level_eV": {"r²SCAN+rVV10": {"Ru": -1.57}}}, "free_atom": {"moment_muB": {"r²SCAN+rVV10": 3.0, "PBEsol": 3.0, "RPBE": 3.0}}, "run_times": ["r²SCAN+rVV10 relaxation of a bulk metal in the DFT code (2 atoms): 12 s on 8 vCPUs (AMD EPYC).", "r²SCAN+rVV10 relaxation of a clean slab (64 atoms): 898 s on 16 vCPUs (AMD EPYC).", "search for sites and paths on the learned potential PET-MAD-S v1.6.0 (65 atoms): 90 s on 8 vCPUs (Intel Xeon).", "r²SCAN+rVV10 single points that steer the search in the DFT code (65 atoms): 138 s on 16 vCPUs (AMD EPYC).", "search for sites and paths on the learned potential PET-OMAD-S v1.0.0, corrected to the DFT points so far, 2 runs (65 atoms): 80 to 94 s each on 8 vCPUs (AMD EPYC).", "r²SCAN+rVV10 points that settle a minimum, and its search for lower states, in the DFT code, 2 runs (65 atoms): 999 to 1,073 s each on 16 vCPUs (AMD EPYC).", "r²SCAN+rVV10 points that settle a saddle, and its search for lower states, in the DFT code (65 atoms): 980 s on 16 vCPUs (Intel Xeon).", "r²SCAN+rVV10 single point of a clean slab, with the search for lower states, in the DFT code (64 atoms): 752 s on 16 vCPUs (AMD EPYC).", "r²SCAN+rVV10 states of a free atom in the DFT code (1 atoms): 36 s on 8 vCPUs (AMD EPYC).", "r²SCAN+rVV10 single points for the adatom's vibrations in the DFT code, 2 runs (65 atoms): 309 to 314 s each on 16 vCPUs (AMD EPYC 9755, Intel Xeon 6975P-C).", "PBEsol relaxation of a bulk metal in the DFT code (2 atoms): 8 s on 8 vCPUs (AMD EPYC).", "PBEsol relaxation of a clean slab, 2 runs (64 atoms): 13 to 207 s each on 16 vCPUs (AMD EPYC).", "PBEsol single point of a clean slab, with the search for lower states, in the DFT code (64 atoms): 151 s on 16 vCPUs (AMD EPYC).", "PBEsol states of a free atom in the DFT code (1 atoms): 12 s on 8 vCPUs (AMD EPYC).", "PBEsol points that settle a minimum, and its search for lower states, in the DFT code (65 atoms): 425 s on 16 vCPUs (Intel Xeon).", "PBEsol points that settle a saddle, and its search for lower states, in the DFT code (65 atoms): 485 s on 16 vCPUs (Intel Xeon).", "RPBE relaxation of a bulk metal in the DFT code (2 atoms): 8 s on 8 vCPUs (AMD EPYC).", "RPBE relaxation of a clean slab, 2 runs (64 atoms): 14 to 187 s each on 16 vCPUs (AMD EPYC).", "RPBE single point of a clean slab, with the search for lower states, in the DFT code (64 atoms): 196 s on 16 vCPUs (AMD EPYC).", "RPBE states of a free atom in the DFT code (1 atoms): 13 s on 8 vCPUs (AMD EPYC).", "RPBE points that settle a minimum, and its search for lower states, in the DFT code (65 atoms): 229 s on 16 vCPUs (AMD EPYC).", "RPBE points that settle a saddle, and its search for lower states, in the DFT code (65 atoms): 239 s on 16 vCPUs (AMD EPYC)."]}